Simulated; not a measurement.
{"formula": "Sr2IrPd3As4", "space_group": "P-4m2", "property": "magnetic ground state among collinear orders", "method": {"name": "r²SCAN", "program": "dft", "known_error": "On metals with no moment on V to Ni or in an f shell in our tests, it told rightly whether a magnet has a net moment or is an antiferromagnet in 4 of 7, gave moments to 7 of 18 that have no magnetic order, and made weak magnets' moments several times too large. Its competing phases and elements may have used any of our builds. Put on one zero, their energies agreed within 0.13 meV per atom in nine of ten, but about one magnetic run in fifty ended in another state."}, "notes": ["The moments are spins alone, and a site's is that within a sphere whose radius is about 0.4 of its atom's shortest bond.", "A label such as Pd1 counts that element's sites, in the structure's order.", "The values with spin–orbit coupling rest on a further run, with no atom moved and the spins started along c. All the others leave it out.", "The polarisation is averaged over about 0.1 eV."], "caution": "Some of these results are doubtful; see the notes after them.", "structure": {"cell": {"a": 4.424, "c": 10.078}, "sites": [["Sr", "2g", 0, 0.5, 0.2546], ["Ir", "1a", 0, 0, 0], ["Pd", "1b", 0.5, 0.5, 0], ["Pd", "2g", 0, 0.5, 0.6249], ["As", "1c", 0.5, 0.5, 0.5], ["As", "1d", 0, 0, 0.5], ["As", "2g", 0, 0.5, 0.8755]], "relaxed_in": "r²SCAN", "starting_structure": "a calculated one from the Alexandria database"}, "values": {"magnetic_order": "ferromagnetic", "kind_of_order_is_decided_in_this_method": false, "net_moment_μB_per_formula_unit": 0.22, "magnetisation_T": 0.013, "site_moments_μB": {"Ir": 0.12, "Pd1": 0.03}, "spin_polarisation_at_fermi_level_percent": 5, "with_spin_orbit": {"net_spin_moment_μB_per_formula_unit": 0.0}, "without_it_on_the_same_k_points": {"net_spin_moment_μB_per_formula_unit": 0.15}, "list_of_orders": [{"order": "parallel spins", "energy_meV_per_magnetic_atom": 0}, {"order": "no moments", "energy_meV_per_magnetic_atom": 4.8}]}, "ground_state": {"method": "r²SCAN", "program": "dft", "energy_above_hull_meV_per_atom": 96}, "notes_on_the_results": {"notes": ["By their coarse meshes of k-points, the list's energies can be several meV off.", "The magnetic order is undecided, since the lowest states are too close to rank with confidence. The values are for one of them. DFT often gives a metal weak moments that the real one lacks, so this one's may not be real.", "This is the lowest state found from seven collinear starts. The list's distances and energies, per Ir, are from rougher runs with fewer k-points, on the structure relaxed from parallel spins. With the full k-points, and relaxed only where that promised a gain, the best other state lies 2.8 meV per Ir higher.", "The moments vanish in a run with spin–orbit coupling, so the magnetic order that is given may exist only without it."]}}